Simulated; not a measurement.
{"formula": "Sr3Pm2PuN6", "space_group": "C2/m", "property": "refractive index and optical absorption", "method": {"name": "r²SCAN by independent particles, moved to HSE06's gap, without excitons, local fields, phonons or spin–orbit coupling", "program": "our DFT code", "known_error": "We have no test on magnets or with 4f electrons held in the core, and in our tests on 54 other crystals with direct gaps over 1.2 eV, it missed the refractive index measured below the gap by 3% on average."}, "notes": ["Spin–orbit coupling, which is left out, splits a partly filled f shell, and may change the gap and this spectrum markedly.", "The onsets share the error of HSE06's gap. We have no test on such magnets, and in our tests on four magnetic dioxides of actinides HSE06 missed the measured gap by 0.3 eV on average.", "Coordinates of k are in the reciprocal axes of the conventional cell.", "The remaining notes are on the crystal's structure and ground state.", "Pm is calculated as trivalent, with its 4f electrons held in the core, so their moment and levels are left out. Its PAW file is pslibrary's, regenerated with an added f projector that was set by agreement with VASP.", "A partly filled 5f shell has several states in r²SCAN, and a calculation can end in one that is up to 0.1 eV per atom above the lowest, with another gap and another ranking of the magnetic orders.", "r²SCAN puts the filled 5f levels of plutonium too high and the empty ones too low, so the real gap may be much wider than r²SCAN's.", "The ground state's values with spin–orbit coupling are our DFT code's without it, plus the changes that VASP finds in r²SCAN, since our DFT code can't add it with our PAW files that hold 4f electrons in the core.", "r²SCAN can choose the wrong magnetic order, or give one to a crystal that really has none."], "caution": "Some of these results are doubtful; see the notes after them.", "values": {"refractive_index_at_long_wavelengths": 2.78, "electronic_permittivity": 7.75, "refractive_index_at_589_nm": 2.96, "refractive_index_at_589_nm_by_polarisation": {"at 3° from c": 2.72, "along b": 3.02, "nearly perpendicular to the bc plane": 3.11}, "birefringence_at_long_wavelengths": 0.22, "birefringence_at_589_nm": 0.389, "abbe_number": null, "onset_of_direct_absorption_at_1_per_μm_eV": 1.54, "onset_above_band_gap_eV": 0.25, "onset_of_direct_absorption_at_10_per_μm_eV": 1.67, "direct_absorption_at_589_nm_per_μm": 4.6, "efficiency_of_an_ideal_solar_cell_0.5_μm_thick_by_direct_absorption_percent": 24.9}, "structure": {"cell": {"a": 6.264, "b": 10.746, "c": 6.362, "beta": 109.14}, "sites": [["Sr", "2a", 0, 0, 0], ["Sr", "4g", 0, 0.3364, 0], ["Pm", "4h", 0, 0.1639, 0.5], ["Pu", "2d", 0, 0.5, 0.5], ["N", "4i", 0.2594, 0, 0.716], ["N", "8j", 0.2154, 0.3535, 0.7046]], "relaxed_in": "r²SCAN", "starting_structure": "a calculated one from the Alexandria database"}, "ground_state": {"method": "r²SCAN", "program": "our DFT code", "energy_above_hull_meV_per_atom": 3, "magnetic_order_without_4f_moments": "ferromagnetic", "kind_of_order_is_decided_in_this_method": false}, "notes_on_the_results": {"notes": ["Every transition is moved up by 0.91 eV, which makes the least direct gap 1.54 eV, as in HSE06. The band gap in HSE06 is 1.29 eV, and without phonons nothing is absorbed between the two.", "The transition across r²SCAN's least direct gap, at a point near k = (0.5, 0, −0.5), is weak: its Kane energy 2|p|²/m is 0.36 eV, as a mean over polarisations. No transition at that point up to 3.0 eV higher has a mean Kane energy of 1 eV.", "The polarisations' onsets lie close together: their spread, from where one reaches 1 per μm to where all do, is 0.06 eV.", "Up to 9 eV, the mean ε₂, smoothed by 0.1 eV, has peaks of 3.4 at 1.7 eV, 3.4 at 2.4 eV, 6.9 at 3.3 eV and 8.2 at 4.4 eV.", "Light of 589 nm lies above the direct gap, so the index there is the real part of a complex one, which we haven't tested and which can change fast with the wavelength. The mean index rises by 0.0973 from 656 to 486 nm, for an Abbe number of 20.2, which doesn't count, since the crystal absorbs at or near those wavelengths.", "Sunlight (AM1.5G) offers 36.2 mA/cm² above the band gap of 1.29 eV, of which a film 500 nm thick on a mirror, with no reflection at its front, absorbs 27.5 by direct transitions. With only the radiative loss of a perfect absorber with that gap, a film's efficiency would be 24.9%. That is as uncertain as the absorption near the edge.", "The shift exceeds the gap that it corrects, so the strength of the absorption near the edge is uncertain. Where that absorption is strong, the index is uncertain too, even at long wavelengths. In a magnet one shift for all transitions is crude, and those within an ion's own shell, which colour many such crystals, are missing. With Pu, spin–orbit coupling could lower the edge by anything from almost nothing to about 1.2 eV, and no value from this spectrum is corrected for that. If p, d or f levels of Pu form a band edge, spin–orbit coupling mixes them, which can brighten a weak or forbidden transition, though not one that parity forbids. The 4f electrons of Pm are held in the core, so every transition from or to them is missing, and the real crystal can absorb light below these onsets. r²SCAN misplaces the f levels of Pu, so the transitions from or to them are unreliable.", "The remaining notes are on the crystal's structure and ground state.", "The ground state's moments on plutonium are the spins alone, without the orbital moments that spin–orbit coupling brings. The real moments on plutonium, and their order, may be quite different, or they may vanish.", "The magnetic order is undecided, since the lowest states are too close to rank with confidence.", "The gap depends on the order: in r²SCAN and on the same k-points, another state, with opposed spins and no net moment, has a gap that is 0.21 eV wider.", "The ground state's band edges weren't searched for again with spin–orbit coupling, so its gap with that may be too wide."]}, "run_times": {"this_property": ["Our DFT code, HSE06 single point with band energies (12 atoms, 36 k-points, bands at 7 k-points, spin-polarised): 5.3 min on 16 vCPUs (Intel Xeon).", "Our DFT code, PBEsol+U single point, 2 runs (12 atoms, 18 k-points, spin-polarised): 18 to 21 s each on 4 vCPUs (Intel Xeon).", "Our DFT code, PBEsol+U search for the lowest filling of the orbitals (12 atoms, 18 k-points, spin-polarised, light settings): 2.9 min on 4 vCPUs (Intel Xeon).", "Our DFT code, HSE06 single point, with its SCF unconverged, 2 runs (12 atoms, 36 k-points, spin-polarised): 56 s to 2.0 min each on 16 vCPUs (Intel Xeon).", "Our DFT code, r²SCAN single point with independent-particle optics, 2 runs (12 atoms, 192 k-points, spin-polarised): 47 s (1 k-point for the optics, 54 empty bands) and 7.0 min (79 empty bands, k·p interpolation between the k-points) on 16 vCPUs (Intel Xeon).", "Together these used 4.5 vCPU-hours."]}}